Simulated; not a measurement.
{"formula": "K4Na2Si6O15", "space_group": "C2/c", "property": "point defect", "of": {"defect": "interstitial K"}, "method": {"name": "r²SCAN supercell at one k-point, searched from several starting structures in PBEsol, corrected for its size, and set against HSE06's band edges", "program": "VASP 6.6.1, with our DFT code for the band edges and the permittivity, and pydefect 0.10.1 for the correction"}, "notes": ["Charges from +1 to −1 were calculated, in a supercell of 108 atoms whose images lie 10.5 Å apart. There, at one mean-value k-point, away from Γ, VASP relaxed six defect structures with PBEsol, and then, with r²SCAN, the best at each charge that the defect held. A relaxation stops, often at its first step in the second functional, once it is predicted to gain under 4 meV more in the first or 8 meV in the second, and that gain is counted. One that runs out of steps may have up to 50 meV left. The size correction (after Kumagai and Oba) uses a static permittivity of 5.1 to 6.9 by axis.", "Only its likeliest places were calculated, so a lower one may have been missed. Only the nearest neighbours are listed, so longer bonds may be left out. HSE06 often makes so wide a gap too narrow, by a few tenths of an eV or, in the widest, by over 2 eV, so levels may lie further from one edge or both than is given, and one just inside the true gap may be missed. The edges' error also passes into the formation energies of charged states, and of those with a shallow or localised carrier.", "The remaining notes are on the crystal's structure and ground state.", "The gap in r²SCAN is typically 20 to 30% too narrow, by our tests."], "caution": "Some of these results are doubtful; see the notes after them.", "structure": {"cell": {"a": 19.759, "b": 7.329, "c": 12.685, "beta": 117.91}, "sites": [["K", "8f", 0.0634, 0.1257, 0.1686], ["K", "8f", 0.2479, 0.3167, 0.1634], ["Na", "8f", 0.0813, 0.4121, 0.5904], ["Si", "8f", 0.0665, 0.2463, 0.887], ["Si", "8f", 0.1507, 0.1076, 0.5007], ["Si", "8f", 0.1746, 0.4531, 0.3856], ["O", "4e", 0, 0.7249, 0.25], ["O", "8f", 0.0422, 0.3157, 0.9815], ["O", "8f", 0.0867, 0.0254, 0.8961], ["O", "8f", 0.1321, 0.3089, 0.435], ["O", "8f", 0.1441, 0.1144, 0.6194], ["O", "8f", 0.1457, 0.3434, 0.9021], ["O", "8f", 0.1596, 0.4164, 0.2545], ["O", "8f", 0.234, 0.04, 0.5144]], "relaxed_in": "r²SCAN", "starting_structure": "a measured one from the Crystallography Open Database"}, "values": {"host_band_gap_eV": 5.99, "stable_charges": [1, 0], "further_charges_may_be_stable": true, "transition_levels": [{"charges": "+1/0", "above_valence_band_eV": null, "below_conduction_band_eV": null}], "formation_energy_with_fermi_level_at_valence_band_top_eV": {"+1": -3.47, "0": null}, "formation_energy_with_fermi_level_in_mid_gap_eV": -0.47, "growth_for_these_energies": {"favours_the_defect": "most", "chemical_potentials_from_elements_at_0_K_eV": {"K": -0.6}, "in_equilibrium_with": ["elemental Si", "solid KNaSi₂O₅ from the Materials Project", "solid K₂Si₂O₅ (structure by analogy)", "solid Na₂SiO₃ from the Materials Project"]}, "opposite_growth": {"chemical_potentials_from_elements_at_0_K_eV": {"K": -2.63}, "in_equilibrium_with": ["O₂ gas at 1000 K and 1 bar", "solid K₂Si₂O₅ (structure by analogy)", "solid K₂Si₄O₉ from the Materials Project"], "adds_to_formation_energy_eV": 2.03}, "unpaired_electrons": {"+1": 0, "0": 1}}, "ground_state": {"method": "r²SCAN", "program": "our DFT code", "energy_above_hull_meV_per_atom": 4, "magnetic_order": "none"}, "notes_on_the_results": {"notes": ["Aligned by the mean electrostatic potential, HSE06's valence-band top lies 0.82 eV below r²SCAN's, and its conduction-band bottom 0.27 eV above r²SCAN's, whose gap is 4.90 eV with the supercell's settings. Unless it is said below, a deep level stays put while those edges move, so its depth changes by that edge's shift.", "It isn't known whether the defect can turn negative.", "At a charge of +1, it has 7 O at 2.67 to 3.19 Å, 1 K at 3.00 Å, 1 Na at 3.06 Å and 2 Si at 3.14 to 3.18 Å, and one K atom has moved 0.8 Å away from it. At a charge of 0 the defect has the localised electron. 29% of its orbital is on one Si, with 46% in all on three O and 13% on one K nearby. The Si's 4 bonds to O, of 1.57 to 1.65 Å, lengthen by between 0.04 and 0.18 Å. The Si moves 0.33 Å relative to those neighbours.", "These energies put the crystal 4 meV per atom above its competing phases of other formulas, which is within the functional's error, so it is taken as level with them, which narrows the chemical potentials' range or fixes them. From its element at 0 K, whatever else that would form, it costs 0.60 eV less.", "The following capture's numbers are only for information, and aren't settled, since the energy of one of its two charges isn't. At a charge of 0 the defect can capture a hole from the valence-band top, which frees 5.51 eV. The atoms then move, by 5.7 amu^½ Å in mass-weighted distance, and give 3.12 eV to phonons, so the emission peaks at 2.39 eV. Of that relaxation, 0.40 eV is the correction for the cell's size, mostly for the ions' polarisation beyond it. The motion and its forces are only those within the cell. By the forces that set off that motion, the phonons' mean energy is 60 meV, and so the Huang–Rhys factor is 52. That makes the band 1.02 eV wide at half its height in the cold, and 1.12 eV at 300 K. The two states' parabolas cross 0.46 eV up, which is the classical barrier to capture without light. Any error in HSE06's gap passes into these energies.", "At a charge of 0 the electron is loosely trapped. In our tests such ones came out up to 1.1 eV deeper than in HSE06, so that charge's energy and levels aren't settled.", "These numbers aren't settled, and are only for information. With the Fermi level at the valence-band top, the formation energy came out at 2.04 eV at a charge of 0. A localised carrier's energy is from an orbital of the distorted cell without it, and moves with its band edge from r²SCAN to HSE06. Counted from the valence-band top, the runs put the level (+1/0) at 5.51 eV.", "O₂ is taken as no richer than at 1000 K and 1 bar, and all else is at 0 K. With the Fermi level less than 3.47 eV above the valence-band top its energy is below zero, so it would form until it had pushed the Fermi level back."], "on_the_method": {"known_error": "This sort of defect wasn't checked systematically, but donors' levels deeper than 0.1 eV were 0.4 eV from measured ones on average, and anion vacancies' 0.6 eV; formation energies were 0.5 eV off for Schottky and Frenkel pairs, nearly all in halides, and a like calculation of neutral oxygen vacancies was 0.8 eV off."}}, "run_times": {"this_property": ["Our DFT code, r²SCAN single point (54 atoms, 16 k-points): 23 s on 4 vCPUs (AMD EPYC).", "Our DFT code, HSE06 single point with band energies (54 atoms, 12 k-points, bands at 2 k-points): 6.3 min on 32 vCPUs (Intel Xeon).", "Our DFT code, r²SCAN single point with band energies (54 atoms, 30 k-points, bands at 4 k-points): 27 s on 4 vCPUs (Intel Xeon 6975P-C).", "Our DFT code, r²SCAN DFPT Γ-point phonons, permittivity and Born charges with their ground state (54 atoms, 16 k-points, further k-points of its own for the field's response): 2.1 min on 16 vCPUs (AMD EPYC).", "pydefect, finite-size charge corrections, 9 runs: 2 to 4 s each on 4 vCPUs (AMD EPYC), summing to 25 s.", "Its runs, timed or not, include those on the perfect crystal, and any on an element, but not those behind its hull of competing phases."]}}